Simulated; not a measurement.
{"material": "amorphous SiO₂/largely crystalline HfO₂ with an oxide layer of 75% Ca and 25% La", "family": "dipole layers between amorphous silica and largely crystalline hafnia", "design": {"dopant": "La", "codopant": "Ca", "share": 75}, "added_cations_1e14_per_cm2": {"Ca": 5.44, "La": 1.81}, "method": "Learned potentials made this structure. NEP89 quenched the two films, and PET-MAD relaxed them, and then, with every mass set to 25 u, melted the middle of the stack at 5000 K, held it at 3200 K for 4.5 ps, cooled it to 1400 K in 9 ps and then to 100 K, and relaxed it. r²SCAN at 500 eV (PAW, Γ point, dipole correction) then relaxed it for up to 12 steps, towards 0.12 eV/Å. Atoms tagged 0 stayed where the potentials put them, and those tagged 2 moved as one body. The undoped stacks' and crystalline oxides' values were calculated beforehand in the DFT code, with the same PAW files. A threshold shift is the vacuum step of a blank, which is the same stack with a layer of HfO₂, less this stack's.", "check_against_measurements": "This method missed its check: for six elements, differences between mean shifts were 0.32 V off, where 0.25 was allowed and predicting no change gives 0.44. That supports a large change's direction, and not its size. The other quantities are unchecked. No measured shift was compared for Ca.", "limits": "There is no silicon channel, gate metal or fixed charge, and the layer was put at the interface by hand. The potentials have no explicit long-range electrostatics. PET-MAD's energies favour large dipoles more than r²SCAN's do, so it probably exaggerates differences between layers. The slab's free faces can set its gap. The melt's height is fixed by an assumed volume for each oxide, which the added thickness mostly repeats.", "note": "This is one small glass. Its step scatters from glass to glass by 0.6 to 1.2 V, depending on the layer, so only the mean of many is a prediction. A state's shares are as the DFT code divides it among the atoms, and another division would give other shares.", "zero_of_the_shifts": "The blank only adds HfO₂ to HfO₂, which should shift nothing, yet its vacuum step lies 0.26 ± 0.05 V from that of the stack with no layer, for an unknown cause. So the zero of these shifts is unsure by about that much, and those from the blank were mostly more negative than the measured ones.", "threshold_shift_of_all_cells_V": {"mean": -0.811, "standard_error": 0.077, "cells": 128, "mean_from_the_stack_with_no_layer": -0.547}, "r2SCAN": {"vacuum_step_hafnia_less_silica_eV": -0.132, "slab_gap_eV": 3.629, "highest_filled_state_shares": {"O": 0.95, "Si": 0.0, "Hf": 0.04, "Ca": 0.0, "La": 0.0}, "lowest_empty_state_shares": {"O": 0.64, "Si": 0.21, "Hf": 0.01, "Ca": 0.11, "La": 0.03}, "threshold_shift_V": -1.144, "largest_force_left_eV_per_angstrom": 0.094, "dopants": {"Ca": {"effective_coordination_number": 4.63, "oxygen_bond_angstrom": 2.325, "share_of_its_oxygens_on_Si": 0.64, "share_of_its_oxygens_on_Hf": 0.4}, "La": {"effective_coordination_number": 5.61, "oxygen_bond_angstrom": 2.41, "share_of_its_oxygens_on_Si": 0.58, "share_of_its_oxygens_on_Hf": 0.58}}, "Si_O_Si_bridges": 39, "oxygens_on_one_Si": 18, "O_O_bonds": 0}, "structure_from_the_learned_potentials": {"cell_angstrom": [10.5, 10.5, 29.0], "elements": "O O O O O O Si O Si Si Si O O O O O Si Si Si O O O O O O Si Si Si O O O Si O O O O Si O O O O Si O O O O Si Si O O Si Si O O Si O O O O O Si Si Si Si O O O Si O O O Si O O Hf O O Hf Hf Hf O O O Hf O O O O Hf O O O Hf O O Hf O O O O Hf O Hf O O Hf O O O O O O Hf Hf Hf O Hf Hf O O O Hf Hf O Hf O O O Hf O Hf O O O O O O O O Hf Hf O O Hf Ca Ca O Ca Ca O La O O Ca O O O La O Ca O", "tags": "01000110010010111010110110011101111010000110111101110000110000011010101022221112112112212212212122211122122221112211111112221112121121212122221111111111111111111", "positions_angstrom": [[2.609, 7.785, 8.365], [5.08, 8.129, 10.637], [5.663, 5.964, 8.582], [4.306, 8.141, 6.417], [8.296, 1.01, 6.254], [5.523, 2.061, 15.22], [7.338, 6.238, 12.836], [8.242, 5.737, 7.577], [5.286, 4.387, 8.516], [8.333, 1.239, 13.796], [10.488, 8.053, 6.531], [6.395, 3.799, 7.507], [2.969, 2.482, 11.777], [2.153, 3.563, 5.797], [3.8, 4.981, 11.704], [1.384, 9.744, 9.369], [2.449, 4.002, 11.669], [8.825, 5.439, 6.091], [1.233, 8.151, 9.234], [3.838, 4.085, 7.854], [4.081, 0.21, 10.828], [10.214, 8.998, 12.701], [0.274, 1.742, 6.087], [9.856, 3.324, 10.244], [4.121, 0.661, 13.378], [6.728, 1.001, 6.584], [0.624, 3.317, 6.331], [1.835, 8.516, 16.466], [7.603, 7.215, 9.847], [10.036, 0.411, 10.844], [6.477, 1.127, 8.212], [5.091, 9.742, 10.061], [7.198, 7.839, 12.398], [1.76, 0.202, 12.191], [5.602, 3.511, 12.92], [6.797, 8.0, 7.601], [0.745, 3.331, 9.436], [1.538, 8.068, 6.013], [9.853, 0.628, 8.281], [2.889, 5.972, 6.342], [6.051, 10.086, 6.16], [0.141, 10.472, 12.383], [1.381, 1.818, 9.465], [4.785, 4.361, 5.437], [0.592, 8.726, 15.52], [1.299, 4.548, 12.625], [3.218, 0.897, 12.082], [0.44, 0.522, 9.504], [9.567, 6.902, 5.793], [1.916, 4.271, 10.116], [4.09, 1.362, 14.876], [6.763, 8.149, 10.894], [9.976, 4.324, 5.761], [4.895, 9.647, 8.482], [7.15, 6.618, 8.394], [6.222, 2.207, 5.6], [1.994, 9.699, 17.684], [1.41, 7.329, 10.582], [7.487, 4.775, 5.328], [0.604, 3.731, 7.886], [3.409, 4.463, 6.32], [5.507, 8.925, 7.163], [6.265, 3.812, 5.886], [5.364, 4.361, 11.629], [10.024, 1.105, 13.399], [0.049, 7.833, 8.183], [5.391, 3.804, 10.045], [2.859, 7.511, 6.782], [6.72, 9.774, 10.493], [9.984, 9.557, 6.182], [2.833, 2.4, 14.798], [9.77, 0.587, 6.674], [8.911, 3.535, 21.658], [1.918, 8.786, 21.665], [7.162, 10.199, 22.143], [3.662, 1.14, 23.672], [9.045, 6.986, 17.456], [3.761, 0.46, 18.031], [1.822, 3.411, 19.53], [5.413, 2.287, 23.246], [0.185, 9.913, 19.992], [2.341, 2.125, 17.968], [3.667, 8.831, 23.623], [9.133, 3.41, 16.311], [3.171, 7.924, 15.849], [1.915, 6.064, 21.855], [7.164, 6.39, 23.667], [3.679, 7.581, 19.491], [7.163, 4.949, 22.142], [1.914, 3.536, 21.661], [0.31, 4.783, 20.041], [5.417, 3.533, 21.659], [3.663, 10.199, 22.147], [1.743, 4.655, 17.88], [8.913, 8.784, 21.661], [1.77, 3.272, 16.208], [0.165, 6.39, 23.67], [5.412, 0.812, 21.858], [7.164, 1.141, 23.668], [0.158, 2.211, 19.653], [5.821, 4.045, 14.988], [7.839, 1.626, 12.299], [8.913, 2.287, 23.243], [3.665, 3.582, 23.617], [9.187, 4.525, 18.123], [1.916, 7.535, 23.247], [1.914, 0.814, 21.857], [0.163, 1.142, 23.67], [3.666, 6.388, 23.668], [5.114, 1.938, 18.204], [7.024, 4.616, 19.661], [3.741, 4.169, 19.91], [0.164, 10.201, 22.146], [3.664, 4.949, 22.142], [8.914, 8.755, 19.498], [1.531, 7.349, 17.671], [5.624, 3.142, 19.66], [0.152, 5.995, 18.342], [0.21, 4.543, 15.672], [6.657, 5.834, 14.202], [8.563, 2.1, 17.754], [5.414, 7.536, 23.243], [1.914, 2.287, 23.245], [0.163, 8.832, 23.621], [7.455, 5.898, 18.063], [3.353, 10.207, 19.952], [7.202, 2.067, 20.09], [8.914, 0.811, 21.855], [1.909, 8.616, 19.562], [5.412, 8.784, 21.659], [5.652, 8.362, 19.473], [7.175, 9.758, 20.069], [5.414, 6.061, 21.853], [0.118, 7.417, 19.736], [7.161, 8.832, 23.618], [8.912, 5.845, 12.734], [7.164, 3.583, 23.62], [7.46, 7.278, 19.631], [0.161, 3.583, 23.617], [0.164, 4.951, 22.143], [8.914, 7.536, 23.246], [8.915, 6.063, 21.856], [8.817, 9.734, 17.761], [8.86, 3.037, 19.576], [6.938, 0.624, 17.196], [3.491, 6.542, 10.095], [7.142, 4.435, 16.523], [8.965, 8.779, 15.747], [0.111, 0.685, 17.986], [0.208, 2.095, 16.245], [3.712, 6.244, 17.303], [7.912, 0.129, 14.852], [8.334, 2.775, 14.522], [7.838, 1.338, 10.007], [3.815, 0.304, 16.038], [4.139, 4.563, 15.78], [5.338, 9.672, 18.05], [9.606, 3.604, 12.579], [5.81, 6.938, 17.799], [0.481, 7.013, 12.762], [6.437, 5.579, 11.579]]}, "structure_after_r2SCAN": {"cell_angstrom": [10.5, 10.5, 29.0], "elements": "O O O O O O Si O Si Si Si O O O O O Si Si Si O O O O O O Si Si Si O O O Si O O O O Si O O O O Si O O O O Si Si O O Si Si O O Si O O O O O Si Si Si Si O O O Si O O O Si O O Hf O O Hf Hf Hf O O O Hf O O O O Hf O O O Hf O O Hf O O O O Hf O Hf O O Hf O O O O O O Hf Hf Hf O Hf Hf O O O Hf Hf O Hf O O O Hf O Hf O O O O O O O O Hf Hf O O Hf Ca Ca O Ca Ca O La O O Ca O O O La O Ca O", "tags": "01000110010010111010110110011101111010000110111101110000110000011010101022221112112112212212212122211122122221112211111112221112121121212122221111111111111111111", "positions_angstrom": [[2.609, 7.785, 8.365], [5.04, 8.072, 10.624], [5.663, 5.964, 8.582], [4.306, 8.141, 6.417], [8.296, 1.01, 6.254], [5.502, 1.801, 15.052], [7.371, 6.136, 12.847], [8.242, 5.737, 7.577], [5.286, 4.387, 8.516], [8.245, 1.149, 13.623], [10.488, 8.053, 6.531], [6.395, 3.799, 7.507], [3.006, 2.44, 11.705], [2.153, 3.563, 5.797], [3.94, 4.951, 11.653], [1.406, 9.769, 9.292], [2.58, 3.988, 11.628], [8.825, 5.439, 6.091], [1.237, 8.177, 9.229], [3.838, 4.085, 7.854], [3.97, 0.167, 10.666], [10.116, 9.041, 12.665], [0.274, 1.742, 6.087], [10.009, 3.396, 10.351], [4.198, 0.439, 13.142], [6.728, 1.001, 6.584], [0.624, 3.317, 6.331], [1.859, 8.185, 16.148], [7.585, 7.204, 9.855], [10.035, 0.403, 10.77], [6.477, 1.127, 8.212], [5.058, 9.688, 10.057], [7.102, 7.727, 12.42], [1.716, 0.197, 12.135], [5.596, 3.32, 12.8], [6.797, 8.0, 7.601], [0.822, 3.363, 9.446], [1.538, 8.068, 6.013], [9.853, 0.628, 8.281], [2.889, 5.972, 6.342], [6.051, 10.086, 6.16], [0.093, 10.492, 12.307], [1.417, 1.832, 9.422], [4.785, 4.361, 5.437], [0.637, 8.238, 15.122], [1.49, 4.592, 12.611], [3.196, 0.839, 11.965], [0.472, 0.544, 9.466], [9.567, 6.902, 5.793], [2.044, 4.287, 10.075], [4.113, 1.064, 14.657], [6.72, 8.1, 10.917], [9.976, 4.324, 5.761], [4.895, 9.647, 8.482], [7.15, 6.618, 8.394], [6.222, 2.207, 5.6], [1.95, 9.412, 17.311], [1.409, 7.4, 10.6], [7.487, 4.775, 5.328], [0.604, 3.731, 7.886], [3.409, 4.463, 6.32], [5.507, 8.925, 7.163], [6.265, 3.812, 5.886], [5.469, 4.263, 11.565], [9.961, 1.151, 13.275], [0.049, 7.833, 8.183], [5.438, 3.732, 9.991], [2.859, 7.511, 6.782], [6.676, 9.718, 10.512], [9.984, 9.557, 6.182], [2.806, 2.039, 14.538], [9.77, 0.587, 6.674], [8.926, 3.264, 21.332], [1.933, 8.515, 21.339], [7.177, 9.929, 21.817], [3.677, 0.869, 23.346], [9.048, 6.722, 17.158], [3.746, 0.182, 17.725], [1.831, 3.156, 19.2], [5.428, 2.016, 22.92], [0.196, 9.651, 19.667], [2.363, 1.872, 17.638], [3.682, 8.56, 23.297], [9.098, 3.118, 16.093], [3.192, 7.581, 15.537], [1.93, 5.793, 21.529], [7.179, 6.12, 23.341], [3.667, 7.321, 19.189], [7.178, 4.679, 21.816], [1.929, 3.265, 21.335], [0.331, 4.523, 19.719], [5.431, 3.262, 21.333], [3.678, 9.928, 21.821], [1.679, 4.391, 17.516], [8.928, 8.513, 21.335], [1.772, 3.026, 15.879], [0.18, 6.12, 23.344], [5.427, 0.542, 21.532], [7.179, 0.87, 23.342], [0.185, 1.965, 19.357], [5.788, 3.771, 14.834], [7.684, 1.392, 12.155], [8.927, 2.017, 22.917], [3.68, 3.311, 23.291], [9.211, 4.265, 17.815], [1.931, 7.264, 22.921], [1.929, 0.543, 21.531], [0.178, 0.871, 23.344], [3.68, 6.118, 23.342], [5.095, 1.636, 17.965], [7.09, 4.368, 19.417], [3.751, 3.941, 19.544], [0.178, 9.93, 21.82], [3.679, 4.679, 21.815], [8.928, 8.49, 19.19], [1.545, 7.064, 17.374], [5.646, 2.912, 19.34], [0.143, 5.757, 18.062], [0.128, 4.173, 15.138], [6.618, 5.637, 14.15], [8.596, 1.802, 17.505], [5.429, 7.265, 22.917], [1.929, 2.016, 22.919], [0.178, 8.561, 23.295], [7.456, 5.647, 17.801], [3.318, 9.946, 19.615], [7.204, 1.818, 19.761], [8.928, 0.54, 21.529], [1.904, 8.356, 19.253], [5.427, 8.514, 21.332], [5.654, 8.085, 19.178], [7.193, 9.51, 19.71], [5.429, 5.791, 21.527], [0.124, 7.156, 19.454], [7.176, 8.562, 23.292], [8.977, 5.915, 12.867], [7.179, 3.313, 23.293], [7.479, 7.016, 19.352], [0.176, 3.312, 23.29], [0.178, 4.68, 21.817], [8.929, 7.265, 22.92], [8.929, 5.792, 21.53], [8.878, 9.45, 17.438], [8.876, 2.783, 19.297], [6.97, 0.324, 17.098], [3.411, 6.52, 10.13], [7.034, 4.099, 16.427], [8.965, 8.602, 15.391], [0.13, 0.433, 17.711], [0.203, 1.858, 16.011], [3.711, 5.936, 17.072], [7.944, 0.031, 14.718], [8.171, 2.693, 14.326], [7.838, 1.263, 9.986], [3.822, -0.053, 15.746], [4.03, 4.221, 15.556], [5.314, 9.382, 17.762], [9.808, 3.702, 12.724], [5.799, 6.66, 17.546], [0.601, 7.154, 12.973], [6.646, 5.378, 11.543]]}, "run_times": ["melt and quench of 2 cells with the learned potential PET-MAD, 64 runs (161 atoms): 1,942 to 5,912 s each on 4 vCPUs (AMD EPYC, Intel Xeon).", "r²SCAN relaxation, 128 runs (161 atoms): 113 to 760 s each on 16 vCPUs (AMD EPYC, Intel Xeon).", "HSE06 single point, 4 runs (161 atoms): 579 to 783 s each on 16 vCPUs (AMD EPYC, Intel Xeon)."]}